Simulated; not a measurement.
{"formula": "CaAg2In", "space_group": "P6_3/mmc", "property": "orbital make-up of the electronic states", "method": {"name": "r²SCAN, with Löwdin's projections of the states", "program": "our DFT code", "known_error": "In our tests on 61 crystals, our DFT code and VASP agreed within 0.05 eV on a centre and 1 point on a share nine times in ten, but another choice of orbitals often changes a share by 10 to 60% of itself, and typically moves a centre by 0.1 eV, or by 0.3 for an early metal's d and 0.7 for a metal's p."}, "notes": ["Our DFT code projects the states on free atoms' orbitals, made orthogonal by Löwdin's method, and our own script averages over energy, so counts and shares are approximate.", "A shell's centre is the mean energy of the middle 80% of its filled states, over all its element's atoms, and its marks are the means around their 10% and 90% points. Its count includes its share of the bonds, so a formally empty shell has one too.", "Energies are from the Fermi level, and states are counted down to −12 eV, or −17 for In 5s and In 5p. A shell may have gaps between its marks, so its centre is a mean and needn't be a level. Weight in a distant band can pull a mark far out, and the centre too.", "Densities of states are of both spins, and are converged to about 5%, except beside narrow peaks and in dips. Those at the Fermi level are averaged over about 0.1 eV, so beside a steep edge they take in its tail.", "The rest of the states lies in shells that aren't named, such as most elements' outer s, or in no orbital, as between the atoms. Most metals' empty p shells aren't projected on, so their neighbours' counts and shares take in part of that weight.", "The empty d shell of Ca is projected on for the shares, and not for the counts.", "The d shell of Ca is wide enough to take in part of the neighbours' states, so its weight at the Fermi level can be too high.", "These states are calculated without spin–orbit coupling, which would split In 5p."], "structure": {"cell": {"a": 4.795, "c": 9.124}, "sites": [["Ca", "2c", "1/3", "2/3", 0.25], ["Ag", "4f", "1/3", "2/3", 0.5868], ["In", "2a", 0, 0, 0]], "relaxed_in": "r²SCAN", "starting_structure": "a calculated one from the Alexandria database"}, "values": {"filled_shells": {"Ag 4d": {"electrons_per_atom": 9.8, "centre_eV": -5.08, "lower_mark_eV": -5.7, "upper_mark_eV": -4.3}, "In 5s": {"electrons_per_atom": 1.5, "centre_eV": -5.56, "lower_mark_eV": -7.4, "upper_mark_eV": -1.6}, "In 5p": {"electrons_per_atom": 2.8, "centre_eV": -2.18, "lower_mark_eV": -5.5, "upper_mark_eV": -0.3}}, "states_at_the_fermi_level_per_eV_per_atom": 0.39, "mean_states_per_eV_per_atom_in_ranges_from_the_fermi_level": {"−1.5 to 0 eV": 0.4, "−0.3 to 0 eV": 0.45, "0 to 0.3 eV": 0.36, "0 to 1.5 eV": 0.41}, "shares_at_the_fermi_level_percent": {"In 5p": 46, "Ca 3d": 22, "Ag 4d": 5, "In 5s": 3, "the rest": 25}, "states_at_the_fermi_level_per_eV_per_atom_of_its_element": {"Ca 3d": 0.34, "Ag 4d": 0.037, "In 5s": 0.044, "In 5p": 0.71}}, "ground_state": {"method": "r²SCAN", "program": "our DFT code", "energy_above_hull_meV_per_atom": 17, "magnetic_order": "none"}, "notes_on_the_results": {"notes": ["Within 1.5 eV of the Fermi level the density of states, per eV and atom and averaged over about 0.1 eV, is highest (0.50) at −0.35 eV. Within 1.5 eV of the Fermi level it is lowest (0.30) at the lower end of that range."]}, "run_times": {"this_property": ["Our DFT code, r²SCAN single point with density of states, 2 runs (8 atoms, 324 k-points, 2,048-point k-mesh for the density of states): 36 to 37 s each on 4 vCPUs (AMD EPYC).", "Of these, the runs added for the analysis of the shells (methods run: r²SCAN) used 2.5 vCPU-minutes.", "Of these, the runs added for the analysis of the Fermi level (methods run: r²SCAN) used 2.4 vCPU-minutes.", "A calculation may also rest on runs that weren't added for it."]}}